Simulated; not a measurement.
{"formula": "Cd2PtPuO6", "space_group": "C2/m", "property": "magnetic ground state among collinear orders", "method": {"name": "r²SCAN+U (U = 1 eV on Pu)", "program": "dft", "known_error": "Our tests don't give its error for the magnetic order of a compound of Np or Pu, and it can choose the wrong order, or give one to a crystal that really has none."}, "notes": ["The moments are spins alone, and a site's is that within a sphere whose radius is about 0.4 of its atom's shortest bond.", "A label such as O1 counts that element's sites, in the structure's order.", "The values with spin–orbit coupling rest on a further run, with no atom moved and the spins started along c. All the others leave it out. A small change in an actinide's spin doesn't show that the coupling matters little.", "The polarisation is averaged over about 0.1 eV.", "The moments on plutonium are the spins alone, without the orbital moment, which opposes the spin and is usually as large or larger. The real moments on plutonium, and their order, may be quite different, or they may vanish.", "The magnetic orders were compared without spin–orbit coupling, which is strong on Pt, and can change which is lowest."], "caution": "Some of these results are doubtful; see the notes after them.", "values": {"magnetic_order": "ferrimagnetic", "kind_of_order_is_decided_in_this_method": false, "net_moment_μB_per_formula_unit": 2.0, "magnetisation_T": 0.16, "site_moments_μB": {"Pt": -0.33, "Pu": 2.5, "O1": -0.15, "O2": -0.11}, "spin_polarisation_at_fermi_level_percent": 100, "whole_band_gap_of_the_insulating_spin_eV": 2.37, "with_spin_orbit": {"sizes_of_spin_moments_μB": {"Pt": 0.25, "Pu": 2.32, "O": 0.1}, "net_spin_moment_μB_per_formula_unit": 2.05}, "without_it_on_the_same_k_points": {"sizes_of_spin_moments_μB": {"Pt": 0.33, "Pu": 2.5, "O": 0.12}, "net_spin_moment_μB_per_formula_unit": 2.0}, "list_of_orders": [{"order": "parallel spins on Pu with Pt opposed", "energy_meV_per_magnetic_atom": 0}, {"order": "spins opposed in none of the Pu–Pu pairs at 5.16 Å, none at 5.64 Å and half at 6.20 Å", "energy_meV_per_magnetic_atom": 2.5}, {"order": "spins opposed in none of the Pu–Pu pairs at 5.16 Å, none at 5.64 Å and all at 6.20 Å", "energy_meV_per_magnetic_atom": 4.6}, {"order": "spins opposed in all of the Pu–Pu pairs at 5.16 Å, all at 5.64 Å and half at 6.20 Å", "energy_meV_per_magnetic_atom": 33}]}, "structure": {"cell": {"a": 11.283, "b": 5.639, "c": 5.157, "beta": 118.64}, "sites": [["Cd", "4i", 0.2487, 0, 0.6844], ["Pt", "2a", 0, 0, 0], ["Pu", "2d", 0, 0.5, 0.5], ["O", "4i", 0.329, 0, 0.1604], ["O", "8j", 0.0942, 0.2327, 0.32]], "relaxed_in": "r²SCAN+U (U = 1 eV on Pu)", "starting_structure": "a calculated one from the Alexandria database"}, "ground_state": {"method": "r²SCAN+U", "program": "dft", "energy_above_hull_meV_per_atom": 186}, "notes_on_the_results": {"notes": ["By their coarse meshes of k-points, the list's energies can be several meV off.", "The magnetic order is undecided, since the lowest states are too close to rank with confidence. One of them has opposed spins and no net moment, and the values are for another.", "This is the lowest state found from nine collinear starts. The list's distances and energies, per Pu, are from rougher runs with fewer k-points, on the structure relaxed from parallel spins. With the full k-points, and relaxed only where that promised a gain, the best other state of short period whose large spins aren't parallel (spins opposed in none of the pairs at 5.16 Å, none at 5.64 Å and all at 6.20 Å) lies 4.7 meV per Pu higher. An order that turns over less often, as with two layers up and two down, or unevenly, as with one spin in four, lies closer to parallel spins, at +2.2 meV per Pu with the full k-points, but isn't counted as the best other state. The list leaves out further states, from +76 up.", "The electrons with a U may settle in several states, and this is the lowest that a search found in this cell.", "It is a half-metal, with its gap in the minority spin.", "The crystal comes out as a metal with its U, which suits insulators: a U favours moments, and an order of charges or orbitals that would open a gap can be missed.", "Spin–orbit coupling takes the ground state's density of states at the Fermi level from 0.23 to 0.31 per eV per atom."]}}